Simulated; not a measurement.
{"formula": "SrMnSeO6", "space_group": "P312", "property": "band gap and magnetic moments under pressure", "method": {"name": "r²SCAN+U (U = 1.7 eV on Mn), from cells of slightly less and more volume with the shape and atoms relaxed, at 0 K", "program": "dft", "known_error": "In our tests of r²SCAN on nine mostly stiff crystals without moments, the gap's dE/d ln V was on average 1.0 eV from the measured one and its dE/dP 7 meV per GPa, though a soft crystal's error per GPa can be many times that, and those tests say nothing of a magnet's slopes."}, "notes": ["The remaining notes are on the crystal's structure and ground state.", "In our tests on oxides, the gap in r²SCAN with a U missed measured ones by 0.5 eV on average, and was about as often too wide as too narrow.", "r²SCAN+U can choose the wrong magnetic order, or give one to a crystal that really has none."], "structure": {"cell": {"a": 4.91, "c": 5.411}, "sites": [["Sr", "1a", 0, 0, 0], ["Mn", "1d", "1/3", "2/3", 0.5], ["Se", "1f", "2/3", "1/3", 0.5], ["O", "6l", 0.3873, 0.0145, 0.6902]], "relaxed_in": "r²SCAN+U (U = 1.7 eV on Mn)", "starting_structure": "a calculated one, made by putting other elements into a structure from the Materials Project or the Crystallography Open Database and relaxing it with the learned potential PET-OMat"}, "values": {"gap_slope_with_pressure_meV_per_GPa": 14.4, "gap_slope_with_log_volume_eV": -1.61, "least_direct_gap_slope_with_log_volume_eV": -1.64, "log_moment_slope_with_log_volume": 0.29, "hydrostatic_bulk_modulus_GPa": 112}, "ground_state": {"method": "r²SCAN+U", "program": "dft", "energy_above_hull_meV_per_atom": 81, "band_gap_eV": 2.91, "magnetic_order": "antiferromagnetic"}, "notes_on_the_results": {"notes": ["With 2% less and more volume (steps of 0.02 in ln V), and the shape and atoms relaxed, in the same magnetic order, the pressure changes by +2.34 and −2.13 GPa, which is a bulk modulus of 112 GPa. Each 1% of volume changes a by 0.21% and c by 0.58%.", "The r²SCAN+U gap changes by +31 meV when squeezed and by −33 meV when stretched, so dE/d ln V is −1.61 eV and dE/dP is 14.4 meV per GPa.", "The least direct gap changes by +32 meV when squeezed and by −34 meV when stretched, so its dE/d ln V is −1.64 eV and its dE/dP is 14.7 meV per GPa.", "The integral of the spin density's size, which is 0.38 μB per atom, changes by −0.57% when squeezed and by +0.60% when stretched, so d ln m/d ln V is 0.29."]}, "run_times": {"this_property": ["r²SCAN+U relaxation in a fixed cell, 7 runs (18 atoms, 168 k-points, spin-polarised): from 38 s (1 step) to 1.7 min (5 steps) on 16 vCPUs (AMD EPYC), summing to 8.0 min.", "r²SCAN+U single point with band energies, 3 runs (18 atoms, 168 k-points, bands at 69 k-points, spin-polarised): 32 to 42 s each on 16 vCPUs (AMD EPYC), summing to 1.9 min.", "Together these used 2.6 vCPU-hours."]}}